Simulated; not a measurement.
{"formula": "Sc3Pd2PtIn3", "space_group": "P-62m", "property": "electric field gradients and quadrupole couplings", "method": {"name": "r²SCAN", "program": "our DFT code", "known_error": "These runs use's own PAW data, which differ from the ground state's."}, "notes": ["The gradients are for atoms at rest. Vzz is the tensor's principal value of largest size. A coupling is the size of eQVzz/h, for the isotope's tabulated quadrupole moment Q (Stone, IAEA, INDC(NDS)-0833, 2021).", "Spin–orbit coupling is left out, which can move the gradients at and beside Pt and In. In our tests it moved some heavy elements' by next to nothing, and Bi's in Bi₂Se₃ by over half.", "We haven't compared a gradient at Pt with measurement, so the known error doesn't cover it."], "caution": "Some of these results are doubtful; see the notes after them.", "structure": {"cell": {"a": 7.592, "c": 3.512}, "sites": [["Sc", "3f", 0.3939, 0, 0], ["Pd", "2d", "1/3", "2/3", 0.5], ["Pt", "1a", 0, 0, 0], ["In", "3g", 0.7242, 0, 0.5]], "relaxed_in": "r²SCAN", "starting_structure": "a calculated one from the Open Quantum Materials Database"}, "values": {"sites": {"Sc": {"Vzz_1e21_V_per_m2": 0.65, "asymmetry": 0.36, "isotope": "45Sc", "quadrupole_coupling_size_MHz": 3.44, "highest_NQR_line_MHz": 0.727}, "Pd": {"Vzz_1e21_V_per_m2": 14.5, "asymmetry": 0.0, "isotope": "105Pd", "quadrupole_coupling_size_MHz": 232, "highest_NQR_line_MHz": 69.5}, "Pt": {"Vzz_1e21_V_per_m2": 16.6, "asymmetry": 0.0, "Vzz_axis": "along c"}, "In": {"Vzz_1e21_V_per_m2": 8.9, "asymmetry": 0.41, "isotope": "115In", "quadrupole_coupling_size_MHz": 166, "highest_NQR_line_MHz": 27.3}}}, "ground_state": {"method": "r²SCAN", "program": "our DFT code", "energy_above_hull_meV_per_atom": 42, "magnetic_order": "none"}, "notes_on_the_results": {"notes": ["By Löwdin's projections in our DFT code, Pt's d orbitals hold 9.07 electrons, and dxy + dx²−y² − (dxz + dyz)/2 − dz² is −0.01, with z along the axis of Vzz. These counts move charge from anions to cations, so they compare only between sites with like neighbours, and to about 0.03 electron. A positive imbalance makes Vzz more positive, but uneven p orbitals, which aren't counted, often outweigh it.", "The gradient at Pd and Pt is what is left of large parts that cancel. In our repeats of gradients over 0.3 × 10²¹ V/m² that passed our other checks, our DFT code's and VASP's sizes differed by over a quarter at 3 of 36 sites of Pd.", "At Sc, Pd and In, a coarser mesh of k-points may change the gradient by up to a quarter, or by 0.04 × 10²¹ V/m² where it is small."]}, "run_times": {"this_property": ["Our DFT code, r²SCAN single point with electric field gradients (9 atoms, 2,783 k-points): 3.0 min on 4 vCPUs (Intel Xeon).", "Our DFT code, r²SCAN single point with electric field gradients on a coarser k-mesh as a check (9 atoms, 1,458 k-points): 50 s on 4 vCPUs (Intel Xeon).", "Our DFT code, r²SCAN single point (9 atoms, 686 k-points): 40 s on 4 vCPUs (AMD EPYC).", "Together these used 18 vCPU-minutes."]}}